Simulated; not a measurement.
{"formula": "PaRuP", "space_group": "P-6m2", "property": "relaxed structure and formation energy", "method": {"name": "r²SCAN", "program": "dft", "known_error": "On compounds of Pa to Cm in our tests, with or without rVV10, it missed over 50 measured formation enthalpies by 0.07 to 0.08 eV per atom and 147 volumes by 2.2% on average. Its competing phases and elements may have used any of our builds. Put on one zero, their energies agreed within 0.13 meV per atom in nine of ten, but about one magnetic run in fifty ended in another state."}, "notes": ["A learned potential took the relaxation's first steps, and DFT finished it. No distortion of lower symmetry was looked for, except any that an order of spins or orbitals brings, so the crystal may be unstable against one.", "The values with spin–orbit coupling rest on a further run, with no atom moved. All the others leave it out. With Pa to Cm we haven't tested the coupling's effect on the formation energy against measurement, and it can differ much between functionals and between programs.", "The hull is built from a list of measured and predicted phases of these elements, in the same method. Most of those were relaxed by a learned potential and then loosely by DFT, which in a few left the potential's cell as it was.", "In our tests the cohesive energies of 22 transition metals missed by 0.4 eV per atom on average, and a compound carries its elements' errors in proportion.", "In our tests the cohesive energies of Th to Cm missed by up to 1 eV per atom.", "The states at the Fermi level are averaged over about 0.1 eV.", "Our list of phases has no other structure of this formula, so none was compared.", "Few compounds of Pa have been made, so a missing competing phase is likelier than usual.", "Protactinium has no stable isotope, so this crystal is radioactive.", "DFT can miss strong correlation in the 5f bands of protactinium, so the real states at the Fermi level may be quite different."], "structure": {"cell": {"a": 4.161, "c": 3.595}, "sites": [["Pa", "1a", 0, 0, 0], ["Ru", "1d", "1/3", "2/3", 0.5], ["P", "1f", "2/3", "1/3", 0.5]], "relaxed_in": "r²SCAN", "before_relaxation": {"source": "a calculated one from the Alexandria database", "space_group": "P-6m2", "cell": {"a": 4.191, "c": 3.56}, "sites": [["Pa", "1a", 0, 0, 0], ["Ru", "1d", "1/3", "2/3", 0.5], ["P", "1f", "2/3", "1/3", 0.5]]}}, "values": {"formation_energy_eV_per_atom": -1.086, "energy_above_hull_meV_per_atom": 11, "cohesive_energy_eV_per_atom": 6.44, "band_gap_eV": 0.0, "states_at_fermi_level_per_eV_per_atom": 0.48, "unenhanced_sommerfeld_coefficient_mJ_per_K2_per_mol_of_atoms": 1.13, "density_g_per_cm3": 11.19, "volume_Å3_per_atom": 17.97, "magnetic_order": "none", "formation_energy_with_spin_orbit_eV_per_atom": -1.111, "band_gap_with_spin_orbit_eV": 0.0, "states_at_fermi_level_with_spin_orbit_per_eV_per_atom": 0.49, "dimensions_of_bonding": 3, "is_polar": false, "nearest_neighbours_Å": {"Ru–P": 2.4, "Pa–Ru": 3.0}, "neighbours": {"Pa": "6 Ru at 3.00 Å, 6 P at 3.00 Å and 2 Pa at 3.60 Å [PaP₆ trigonal prism]", "Ru": "3 P at 2.40 Å and 6 Pa at 3.00 Å [RuP₃ trigonal plane]", "P": "3 Ru at 2.40 Å and 6 Pa at 3.00 Å"}, "shortest_distances_of_other_pairs_Å": {"Ru–Ru": 3.6}, "lowest_mixture_of_other_formulas": [{"formula": "Pa2Ru5P2", "space_group": "P4/mmm", "share_of_atoms": 0.6, "formation_energy_eV_per_atom": -0.855, "structure_is_from": "Alexandria"}, {"formula": "PaP", "space_group": "Fm-3m", "share_of_atoms": 0.4, "formation_energy_eV_per_atom": -1.461, "structure_is_by_analogy": true}], "energy_above_that_mixture_meV_per_atom": 11}, "notes_on_the_results": {"notes": ["Through its 6 P, Pa shares faces with 2 Pa, edges with 6 Pa and 6 Ru, and corners with 12 Pa (Pa–P–Pa 133°) and 6 Ru. Through its 3 P, Ru shares edges with 6 Pa, and corners with 6 Pa and 6 Ru (Ru–P–Ru 120°).", "The formation energy is relative to tetragonal Pa, hcp Ru and black P (measured enthalpies usually start from red P or else from white P, which lies higher).", "The relaxed crystal is itself among the listed phases, one from Alexandria.", "No lower state came from starting with parallel or opposed spins."]}, "run_times": {"relaxation_and_ground_state": ["The learned potential PET-MAD, first guess at the structure, which DFT may not use (3 atoms): 12 s on 4 vCPUs (Intel Xeon).", "r²SCAN single point, 9 runs: from 5 s (3 atoms, 810 k-points, light settings) to 52 s (6 atoms, 500 k-points, spin-polarised, light settings) on 4 vCPUs (Intel Xeon), summing to 2.9 min.", "r²SCAN relaxation (3 atoms, 810 k-points, 5 steps): 18 s on 4 vCPUs (Intel Xeon).", "r²SCAN relaxation (3 atoms, 4,608 k-points, 5 steps): 9 s on 16 vCPUs (Intel Xeon).", "r²SCAN single point with band energies (3 atoms, 1,100 k-points, bands at 308 k-points): 9 s on 4 vCPUs (Intel Xeon).", "r²SCAN single point with density of states (3 atoms, 3,136 k-points): 18 s on 4 vCPUs (Intel Xeon).", "r²SCAN+SOC single point with density of states (3 atoms, 3,136 k-points): 26 s on 16 vCPUs (Intel Xeon).", "Together these used 25 vCPU-minutes."]}}